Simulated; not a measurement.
{"formula": "Ta2WMo", "space_group": "P4/mmm", "property": "orbital make-up of the electronic states", "method": {"name": "r²SCAN, with Löwdin's projections of the states", "program": "our DFT code", "known_error": "In our tests on 61 crystals, our DFT code and VASP agreed within 0.05 eV on a centre and 1 point on a share nine times in ten, but another choice of orbitals often changes a share by 10 to 60% of itself, and typically moves a centre by 0.1 eV, or by 0.3 for an early metal's d and 0.7 for a metal's p."}, "notes": ["Our DFT code projects the states on free atoms' orbitals, made orthogonal by Löwdin's method, and our own script averages over energy, so counts and shares are approximate.", "A shell's centre is the mean energy of the middle 80% of its filled states, over all its element's atoms, and its marks are the means around their 10% and 90% points. Its count includes its share of the bonds, so a formally empty shell has one too.", "Energies are from the Fermi level, and states are counted down to −17 eV. A shell may have gaps between its marks, so its centre is a mean and needn't be a level. Weight in a distant band can pull a mark far out, and the centre too.", "Densities of states are of both spins, and are converged to about 5%, except beside narrow peaks and in dips. Those at the Fermi level are averaged over about 0.1 eV, so beside a steep edge they take in its tail.", "The rest of the states lies in shells that aren't named, such as most elements' outer s, or in no orbital, as between the atoms. Most metals' empty p shells aren't projected on, so their neighbours' counts and shares take in part of that weight.", "These states are calculated without spin–orbit coupling, which would split Ta 5d and W 5d."], "structure": {"cell": {"a": 3.219, "c": 6.448}, "sites": [["Ta", "2g", 0, 0, 0.2513], ["W", "1c", 0.5, 0.5, 0], ["Mo", "1d", 0.5, 0.5, 0.5]], "relaxed_in": "r²SCAN", "starting_structure": "a calculated one from the Alexandria database"}, "values": {"filled_shells": {"Ta 5d": {"electrons_per_atom": 3.9, "centre_eV": -2.07, "lower_mark_eV": -4.1, "upper_mark_eV": -0.5}, "W 5d": {"electrons_per_atom": 5.0, "centre_eV": -2.04, "lower_mark_eV": -4.1, "upper_mark_eV": -0.5}, "Mo 4d": {"electrons_per_atom": 5.3, "centre_eV": -1.92, "lower_mark_eV": -3.9, "upper_mark_eV": -0.5}}, "states_at_the_fermi_level_per_eV_per_atom": 0.69, "mean_states_per_eV_per_atom_in_ranges_from_the_fermi_level": {"−1.5 to 0 eV": 1.3, "−0.3 to 0 eV": 0.98, "0 to 0.3 eV": 0.5, "0 to 1.5 eV": 0.39}, "shares_at_the_fermi_level_percent": {"Ta 5d": 33, "Mo 4d": 25, "W 5d": 25, "the rest": 17}, "states_at_the_fermi_level_per_eV_per_atom_of_its_element": {"Ta 5d": 0.45, "W 5d": 0.7, "Mo 4d": 0.71}}, "ground_state": {"method": "r²SCAN", "program": "our DFT code", "energy_above_hull_meV_per_atom": 8, "magnetic_order": "none"}, "notes_on_the_results": {"notes": ["Within 1.5 eV of the Fermi level the density of states, per eV and atom and averaged over about 0.1 eV, is highest (1.75) at −0.75 eV. It stays above half of that from −2.28 to −0.08 eV, which reaches beyond those 1.5 eV. Within 1.5 eV of the Fermi level it is lowest (0.20) at +1.45 eV."]}, "run_times": {"this_property": ["Our DFT code, r²SCAN single point with density of states (4 atoms, 726 k-points, 4,000-point k-mesh for the density of states): 21 s on 4 vCPUs (AMD EPYC)."]}}